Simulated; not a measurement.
{"formula": "BeSnCl4", "space_group": "Pmn2_1", "property": "spin–orbit splittings at the band edges", "method": {"name": "r²SCAN with spin–orbit coupling", "program": "dft", "known_error": "In our tests on 11 semiconductors with no atom heavier than tellurium, r²SCAN's split-off energies were typically 5% under the measured ones (in Carrier and Wei, arXiv:cond-mat/0403409), while its gaps are usually too narrow, and its spin splittings have had only one test against measurement (Sakano et al., arXiv:1205.3005)."}, "notes": ["The bands, and so the gap, were made self-consistent with spin–orbit coupling, with no atom moved.", "Coordinates of k are in the reciprocal axes of the conventional cell.", "The remaining notes are on the crystal's structure and ground state.", "The gap of a halide in r²SCAN+rVV10 is typically 25 to 35% too narrow, by our tests.", "With spin–orbit coupling a gap in r²SCAN+rVV10 is usually too narrow, so it needn't be nearer the real one than the gap without."], "structure": {"cell": {"a": 8.635, "b": 5.89, "c": 5.973}, "sites": [["Be", "2a", 0, 0.174, 0], ["Sn", "2a", 0, 0.5973, 0.4233], ["Cl", "2a", 0, 0.2049, 0.6647], ["Cl", "2a", 0, 0.8362, 0.0286], ["Cl", "4b", 0.1841, 0.3254, 0.1583]], "relaxed_in": "r²SCAN+rVV10", "starting_structure": "a calculated one from the Alexandria database"}, "values": {"r²SCAN_gap_without_the_coupling_eV": 3.4, "r²SCAN_gap_with_the_coupling_eV": 3.21, "valence_top_at": "near k = (0.29, 0.5, 0)", "conduction_bottom_at": "near k = (0.5, 0.5, 0.42)", "valence_spin_splitting_meV": 17, "conduction_spin_splitting_meV": 66, "conduction_spin_splitting_coefficient_α_eV_Å": 0.38}, "ground_state": {"method": "r²SCAN+rVV10", "program": "dft", "energy_above_hull_meV_per_atom": 41, "magnetic_order": "none"}, "notes_on_the_results": {"notes": ["Without the coupling, neither edge is a threefold level that lies clear of the other bands, so no split-off energy is given.", "Spins at the valence edge: the band's two branches lie 17 meV apart. The edge lies 0.152 Å⁻¹ from the zone-boundary point k = (0.5, 0.5, 0), where time reversal makes them meet, and 103 meV higher than the band there. That is more than the splitting, so the edge has been moved by something else, and no linear coefficient describes it.", "Spins at the conduction edge: the band's two branches lie 66 meV apart. The edge lies 0.088 Å⁻¹ from the zone-boundary point k = (0.5, 0.5, 0.5), where time reversal makes them meet, and 15 meV lower than the band there. Near that point they part by 2αk, with a linear coefficient α of 0.38 eV Å along [0 0 1] and next to nothing across it. The two branches carry next to no spin."]}, "run_times": {"this_property": ["r²SCAN single point, 2 runs (12 atoms): 12 s (36 k-points) and 29 s (150 k-points) on 4 vCPUs (Intel Xeon).", "r²SCAN single point with band energies, 2 runs (12 atoms, 36 k-points): 11 s (bands at 73 k-points) and 12 s (bands at 59 k-points) on 16 vCPUs (Intel Xeon).", "r²SCAN single point with band energies, 2 runs (12 atoms, 36 k-points): 15 s (bands at 5 k-points) and 24 s (bands at 27 k-points) on 4 vCPUs (Intel Xeon).", "r²SCAN+SOC single point with band energies (12 atoms, 36 k-points, with a search for the band edges over many further k-points): 66 s on 16 vCPUs (Intel Xeon).", "Together these used 29 vCPU-minutes."]}}